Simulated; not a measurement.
{"formula": "DyPtF7", "space_group": "P2_1/c", "property": "refractive index and optical absorption", "method": {"name": "r²SCAN by independent particles, moved to HSE06's gap, without excitons, local fields, phonons or spin–orbit coupling", "program": "our DFT code"}, "notes": ["If p, d or f levels of Pt form a band edge, spin–orbit coupling mixes them, which can brighten a weak or forbidden transition, though not one that parity forbids. The 4f electrons of Dy are held in the core, so every transition from or to them is missing, and the real crystal can absorb light below these onsets.", "If this gap lies between the filled and the empty d levels of Pt, excitations within that shell can absorb light far below it.", "The onsets share the error of HSE06's gap. We have no test on such crystals, and in our tests on nine compounds of Pd, Pt or Ir without moments, none an oxide, fluoride or chloride, HSE06 missed the measured gap by 0.3 eV on average, either way.", "The remaining notes are on the crystal's structure and ground state.", "Dy is calculated as trivalent, with its 4f electrons held in the core, so their moment and levels are left out. Its PAW file is pslibrary's, regenerated with an added f projector that was set by agreement with VASP.", "The gap in r²SCAN is usually too narrow, but the 4f levels that are left out, above all Pr's and Tb's, can really lie inside a wide gap, and make the real one narrower still.", "With spin–orbit coupling a gap in r²SCAN is usually too narrow, so it needn't be nearer the real one than the gap without.", "The ground state's values with spin–orbit coupling are our DFT code's without it, plus the changes that VASP finds in r²SCAN, since our DFT code can't add it with our PAW files that hold 4f electrons in the core."], "caution": "Some of these results are doubtful; see the notes after them.", "values": {"refractive_index_at_long_wavelengths": 1.63, "electronic_permittivity": 2.64, "refractive_index_at_589_nm": 1.64, "refractive_index_at_589_nm_by_polarisation": {"along b": 1.64, "nearly perpendicular to the ab plane": 1.64, "at 8° from a": 1.65}, "birefringence_at_long_wavelengths": 0.012, "birefringence_at_589_nm": 0.013, "abbe_number": 48, "onset_of_direct_absorption_at_1_per_μm_eV": 4.82, "onset_above_band_gap_eV": 0.19, "onset_of_direct_absorption_at_10_per_μm_eV": 7.03, "direct_absorption_at_589_nm_per_μm": 0, "efficiency_of_an_ideal_solar_cell_0.5_μm_thick_by_direct_absorption_percent": 0.0}, "structure": {"cell": {"a": 8.777, "b": 5.438, "c": 11.846, "beta": 117.75}, "sites": [["Dy", "4e", 0.1865, 0.239, 0.2641], ["Pt", "4e", 0.2717, 0.7423, 0.0424], ["F", "4e", 0.0229, 0.7456, 0.9492], ["F", "4e", 0.0342, 0.5948, 0.7315], ["F", "4e", 0.2557, 0.5546, 0.1755], ["F", "4e", 0.2756, 0.0382, 0.1345], ["F", "4e", 0.2756, 0.0616, 0.4577], ["F", "4e", 0.2936, 0.564, 0.4133], ["F", "4e", 0.4795, 0.2269, 0.3604]], "relaxed_in": "r²SCAN", "starting_structure": "a calculated one from the Materials Project"}, "ground_state": {"method": "r²SCAN", "program": "our DFT code", "energy_above_hull_meV_per_atom": 0, "magnetic_order_without_4f_moments": "none"}, "notes_on_the_results": {"notes": ["Every transition is moved up by 1.69 eV, which makes the least direct gap 4.64 eV, as in HSE06. That is also its band gap, to within 0.02 eV.", "The transition across r²SCAN's least direct gap, at Γ, is forbidden or nearly so: its Kane energy 2|p|²/m is under 0.01 eV. No transition at that point up to 3.0 eV higher has a mean Kane energy of 1 eV.", "The polarisations' onsets lie close together: their spread, from where one reaches 1 per μm to where all do, is 0.05 eV.", "Up to 12 eV, the mean ε₂, smoothed, has peaks of 0.56 at 5.2 eV, 2.7 at 8.0 eV and 7.7 at 9.2 eV.", "Spin–orbit coupling, which is left out, narrows the least direct gap by an estimated 0.20 eV, and may move the onsets by as much.", "The remaining notes are on the crystal's structure and ground state.", "The ground state's band edges weren't searched for again with spin–orbit coupling, so its gap with that may be too wide."], "on_the_method": {"known_error": "We have no test with 4f electrons held in the core, and in our tests on 54 other crystals with direct gaps over 1.2 eV, it missed the refractive index measured below the gap by 3% on average."}}, "run_times": {"this_property": ["Our DFT code, HSE06 single point with band energies (36 atoms, 30 k-points, bands at 8 k-points): 7.2 min on 32 vCPUs (AMD EPYC).", "Our DFT code, r²SCAN single point with independent-particle optics, 2 runs (36 atoms, 36 k-points): 26 s (1 k-point for the optics, 97 empty bands) and 5.7 min (147 empty bands) on 16 vCPUs (AMD EPYC).", "Together these used 5.5 vCPU-hours."]}}